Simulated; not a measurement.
{"formula": "C12H12N2O4", "space_group": "Cc", "property": "effective masses", "method": {"name": "r²SCAN+rVV10 without spin–orbit coupling or phonons, as the bare bands' conductivity masses, averaged over each edge's carriers at 300 K", "program": "The DFT code and BoltzTraP2 26.3.1"}, "notes": ["A carrier's mass is the harmonic mean over directions.", "The distance to the next band is the least at one k-point, among the states within 0.1 eV of the edge.", "A density-of-states mass gives the effective density of states at 300 K, and can lie under the conductivity mass where a band isn't parabolic.", "Values are capped at 50 mₑ. A heavier mass is only rough, and the interpolation's noise can make it far too light.", "Coordinates of k are in the reciprocal axes of the conventional cell.", "The remaining notes are on the crystal's structure and ground state.", "In a crystal of molecules, the gap in r²SCAN+rVV10 was typically 35 to 45% narrower than by G₀W₀ in our tests."], "caution": "Some of these results are doubtful; see the notes after them.", "values": {"electron_mass_mₑ": 31, "electron_masses_by_direction_mₑ": {"along a": 11, "normal to the ab plane": "over 50", "along b": "over 50"}, "electron_density_of_states_mass_mₑ": 17, "effective_density_of_conduction_states_at_300_K_per_cm3": 1.7e+21, "conduction_bottom_at": "zone-boundary point k = (0.5, 0.5, −0.5)", "distance_to_the_next_conduction_band_eV": 0.0, "hole_mass_mₑ": 15, "hole_masses_by_direction_mₑ": {"at 2° from the normal to the bc plane": 6.6, "at 2° from c": 26, "along b": "over 50"}, "hole_density_of_states_mass_mₑ": 8.8, "effective_density_of_valence_states_at_300_K_per_cm3": 6.6e+20, "valence_top_at": "zone-boundary point k = (0, 1, 0)", "distance_to_the_next_valence_band_eV": 0.0}, "structure": {"cell": {"a": 4.12, "b": 22.68, "c": 11.721, "beta": 97.48}, "sites": [["C", "4a", 0, 0.0608, 0], ["C", "4a", 0.0025, 0.2675, 0.3161], ["C", "4a", 0.0706, 0.157, 0.1079], ["C", "4a", 0.1458, 0.2899, 0.1284], ["C", "4a", 0.1517, 0.0979, 0.0995], ["C", "4a", 0.2179, 0.4243, 0.8799], ["C", "4a", 0.2019, 0.1891, 0.2042], ["C", "4a", 0.3645, 0.0716, 0.1876], ["C", "4a", 0.4106, 0.1631, 0.2919], ["C", "4a", 0.4088, 0.1765, 0.8339], ["C", "4a", 0.4226, 0.1334, 0.7451], ["C", "4a", 0.4941, 0.1037, 0.2835], ["H", "4a", 0.06, 0.3767, 0.0827], ["H", "4a", 0.2986, 0.4675, 0.8535], ["H", "4a", 0.2737, 0.0512, 0.8734], ["H", "4a", 0.3228, 0.1644, 0.9139], ["H", "4a", 0.3413, 0.4722, 0.5318], ["H", "4a", 0.3464, 0.4119, 0.4376], ["H", "4a", 0.4358, 0.3971, 0.9023], ["H", "4a", 0.4248, 0.0251, 0.1817], ["H", "4a", 0.4003, 0.3221, 0.5417], ["H", "4a", 0.4196, 0.0362, 0.4741], ["H", "4a", 0.4939, 0.2663, 0.8806], ["H", "4a", 0.5079, 0.1882, 0.3675], ["O", "4a", 0.0673, 0.4295, 0.9826], ["O", "4a", 0.238, 0.0303, 0.9448], ["O", "4a", 0.2634, 0.2761, 0.0416], ["O", "4a", 0.3392, 0.0811, 0.7494], ["N", "4a", 0.0427, 0.346, 0.1478], ["N", "4a", 0.1102, 0.2496, 0.2162]], "relaxed_in": "r²SCAN+rVV10", "starting_structure": "a measured one from the Crystallography Open Database"}, "ground_state": {"method": "r²SCAN+rVV10", "program": "dft", "energy_above_hull_meV_per_atom": 196, "magnetic_order": "none"}, "notes_on_the_results": {"notes": ["Electrons, whose edge lies at the zone-boundary point k = (0.5, 0.5, −0.5): 11.1 mₑ along a, 270 normal to the ab plane and 600 along b, with a harmonic mean of 31.3. Their density-of-states mass, with all bands and valleys, is 16.9 mₑ. At the edge's own wavevector, the next band lies 0.01 eV higher. Among the states within 0.1 eV of the edge, that vertical distance falls to zero.", "Holes, whose edge lies at the zone-boundary point k = (0, 1, 0): 6.60 mₑ at 2° from the normal to the bc plane, 26.0 at 2° from c and 130 along b, with a harmonic mean of 15.2. Their density-of-states mass, with all bands and valleys, is 8.82 mₑ. At the edge's own wavevector, the next band lies 0.07 eV lower. Among the states within 0.1 eV of the edge, that vertical distance falls to zero.", "A check of the slopes at some points suggests that the interpolation makes the holes about 10% too heavy.", "The remaining notes are on the crystal's structure and ground state.", "Its volume ends 6% smaller than in the measured structure from which it began. The calculation leaves out thermal and zero-point expansion."], "on_the_method": {"known_error": "We have no test on crystals of molecules or on bands as narrow as its electrons' and holes', whose masses depend strongly on the functional, and whose real carriers often hop as small polarons."}}, "run_times": {"this_property": ["r²SCAN+rVV10 single point with band energies, 4 runs (60 atoms, 20 k-points): from 29 s (bands at 47 k-points) to 4.2 min (bands at 320 k-points) on 16 vCPUs (Intel Xeon), summing to 9.3 min.", "BoltzTraP2, band interpolation and Boltzmann transport (60 atoms, 8 bands, 59 irreducible k-points): 4 s on 4 vCPUs (AMD EPYC).", "Together these used 2.5 vCPU-hours."]}}